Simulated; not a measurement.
{"formula": "K2Ga2O(BO3)2", "space_group": "P321", "property": "elastic stiffness", "method": {"name": "r²SCAN, from the stresses under small strains with the atoms relaxed, at 0 K", "program": "dft", "known_error": "In our tests of r²SCAN on semiconductors and insulators without moments, the bulk modulus was typically 6% from the measured one (167 crystals), and the shear modulus 4%, mostly too high (57)."}, "notes": ["The remaining notes are on the crystal's structure and ground state.", "The gap in r²SCAN is typically 20 to 30% too narrow, by our tests."], "caution": "Some of these results are doubtful; see the notes after them.", "values": {"bulk_modulus_GPa": null, "shear_modulus_GPa": null, "young_modulus_GPa": null, "poisson_ratio": null, "elastically_stable": null, "elastic_constants_GPa": null, "density_g_per_cm3": 3.16}, "structure": {"cell": {"a": 8.569, "c": 8.721}, "sites": [["K", "3e", 0.3518, 0, 0], ["K", "3f", 0.3208, 0, 0.5], ["Ga", "2c", 0, 0, 0.2054], ["Ga", "2d", "1/3", "2/3", 0.2723], ["Ga", "2d", "1/3", "2/3", 0.6849], ["B", "6g", -0.0002, 0.6647, 0.7571], ["O", "1a", 0, 0, 0], ["O", "2d", "1/3", "2/3", 0.4785], ["O", "6g", 0.0741, 0.8446, 0.7229], ["O", "6g", 0.1022, 0.5824, 0.7531], ["O", "6g", 0.1792, 0.7425, 0.2029]], "relaxed_in": "r²SCAN", "starting_structure": "a measured one from the Crystallography Open Database"}, "ground_state": {"method": "r²SCAN", "program": "dft", "energy_above_hull_meV_per_atom": 0, "magnetic_order": "none"}, "notes_on_the_results": {"notes": ["A strain of about 1% moves atoms by up to 0.19 Å, too far for the stresses to be taken as linear in it, so there are no reliable elastic constants. The crystal is very soft along that motion, or unstable. Atoms of the site O1, counting that element's sites in the structure's order, move furthest, one of them roughly along [110], under the strain ε₁ = +0.2%, ε₂ = +0.7%, ε₆ = +0.9% (x along a and y in the plane of a and b).", "A linear fit to the stresses all the same gives, in GPa, C₁₁ = 113, C₁₂ = 50.4, C₁₃ = 33.7, C₃₃ = 68.8, C₄₄ = 12.6, C₁₄ = 5.4 (atoms relaxed under strains of about 1%, x along a and y in the plane of a and b). Hill's mean of those gives a bulk modulus of 56.4 GPa and a shear modulus of 20.4 GPa. These numbers may be far off, and don't count as results."]}, "run_times": {"this_property": ["r²SCAN relaxation in a fixed cell for the elastic constants, 4 runs (39 atoms, 48 k-points): from 72 s (7 steps) to 96 s (8 steps) on 16 vCPUs (AMD EPYC), summing to 5.5 min."]}}